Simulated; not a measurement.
{"formula": "Eu3In2O7", "space_group": "Cmc2_1", "property": "orbital make-up of the electronic states", "method": {"name": "r²SCAN, with Löwdin's projections of the states", "program": "our DFT code", "known_error": "In our tests on 61 crystals, our DFT code and VASP agreed within 0.05 eV on a centre and 1 point on a share nine times in ten, but another choice of orbitals often changes a share by 10 to 60% of itself, and typically moves a centre by 0.1 eV, or by 0.3 for an early metal's d and 0.7 for a metal's p."}, "notes": ["Our DFT code projects the states on free atoms' orbitals, made orthogonal by Löwdin's method, and our own script averages over energy, so counts and shares are approximate.", "A shell's centre is the mean energy of the middle 80% of its filled states, over all its element's atoms, and its marks are the means around their 10% and 90% points. Its count includes its share of the bonds, so a formally empty shell has one too.", "What a shell has below the lowest energy that is counted, as in the 2s bands of N, O and F, is left out, so its count can be short.", "Energies are from the Fermi level, and states are counted down to −12 eV, or −17 for In 5s. A shell may have gaps between its marks, so its centre is a mean and needn't be a level. Weight in a distant band can pull a mark far out, and the centre too.", "Densities of states are of both spins, and are converged to about 5%, except beside narrow peaks and in dips. Those at the Fermi level are averaged over about 0.1 eV, so beside a steep edge they take in its tail.", "The rest of the states lies in shells that aren't named, such as most elements' outer s, or in no orbital, as between the atoms. Most metals' empty p shells aren't projected on, so their neighbours' counts and shares take in part of that weight.", "The d shell of Eu is wide enough to take in part of the neighbours' states, so its weight in the filled states and at the Fermi level can be too high.", "These states are calculated without spin–orbit coupling, which would split Eu 4f and In 5p.", "The remaining notes are on the crystal's structure and ground state.", "r²SCAN can make the volume of a compound of divalent Eu 5% too small. It also binds trivalent Eu too weakly, by about 0.6 eV for each Eu atom beyond its usual error, in our test against measurement.", "r²SCAN can choose the wrong magnetic order in a metal."], "caution": "The crystal's structure or ground state is in some doubt; see the notes after the results.", "structure": {"cell": {"a": 20.1, "b": 5.731, "c": 5.941}, "sites": [["Eu", "4a", 0, 0.2301, 0], ["Eu", "8b", 0.1893, 0.2405, 0.1201], ["In", "8b", 0.0997, 0.2574, 0.5595], ["O", "4a", 0, 0.3766, 0.6155], ["O", "8b", 0.0785, 0.0576, 0.2513], ["O", "8b", 0.1282, 0.4476, 0.8568], ["O", "8b", 0.2057, 0.144, 0.5123]], "relaxed_in": "r²SCAN", "starting_structure": "a guess, made by putting other elements into another crystal's structure, and relaxing or resizing it with learned potentials"}, "values": {"filled_shells": {"Eu 5d": {"electrons_per_atom": 1.1, "centre_eV": -3.75, "lower_mark_eV": -5.7, "upper_mark_eV": -2.4}, "Eu 4f": {"electrons_per_atom": 6.4, "centre_eV": -0.92, "lower_mark_eV": -1.7, "upper_mark_eV": -0.5}, "In 5s": {"electrons_per_atom": 0.5, "centre_eV": -6.27, "lower_mark_eV": -7.4, "upper_mark_eV": -4.1}, "In 5p": {"electrons_per_atom": 0.7, "centre_eV": -4.34, "lower_mark_eV": -5.5, "upper_mark_eV": -3.1}, "O 2p": {"electrons_per_atom": 4.9, "centre_eV": -3.23, "lower_mark_eV": -5.1, "upper_mark_eV": -2.1}}, "states_at_the_fermi_level_per_eV_per_atom": 1.0, "mean_states_per_eV_per_atom_in_ranges_from_the_fermi_level": {"−1.5 to 0 eV": 1.06, "−0.3 to 0 eV": 0.28, "0 to 0.3 eV": 0.56, "0 to 1.5 eV": 0.11}, "shares_at_the_fermi_level_percent": {"Eu 4f": 93, "O 2p": 5, "Eu 5d": 1, "the rest": 1}, "states_at_the_fermi_level_per_eV_per_atom_of_its_element": {"Eu 5d": 0.025, "Eu 4f": 3.72, "In 5s": 0.005, "In 5p": 0.005, "O 2p": 0.089}}, "ground_state": {"method": "r²SCAN", "program": "our DFT code", "energy_above_hull_meV_per_atom": 0, "magnetic_order": "ferromagnetic", "kind_of_order_is_decided_in_this_method": false}, "notes_on_the_results": {"notes": ["Within 1.5 eV of the Fermi level the density of states, per eV and atom and averaged over about 0.1 eV, is highest (2.15) at −0.65 eV. It stays above half of that from −0.83 to −0.48 eV. Within 1.5 eV of the Fermi level it is lowest (0.000) at +0.90 eV.", "The remaining notes are on the crystal's structure and ground state.", "Its Eu has a moment of about 6 μB, which marks it as trivalent, or nearly so. The real trivalent ion has no moment in its ground state, since its orbital moment, which is left out here, cancels its spin. r²SCAN also puts its one empty majority-spin 4f level at or just above the Fermi level, which closes any real gap or makes it far too narrow.", "The magnetic order is undecided, since the lowest states are too close to rank with confidence.", "The ground state's Fermi level lies less than 0.1 eV above a gap of about 0.4 eV, with 2 electrons between them for every 24 atoms. r²SCAN puts europium's filled 4f states too high, which often closes a gap, and then makes its magnetic order unreliable. In that functional the crystal's electrons nearly fill whole bands, so the real one may well be a semiconductor."]}, "run_times": {"this_property": ["Our DFT code, r²SCAN single point with density of states, with its SCF unconverged (24 atoms, 294 k-points, 1,584-point k-mesh for the density of states, spin-polarised): 12 min on 16 vCPUs (Intel Xeon).", "Our DFT code, r²SCAN single point with density of states (24 atoms, 294 k-points, 1,584-point k-mesh for the density of states, spin-polarised): 23 min on 32 vCPUs (Intel Xeon).", "Together these used 15 vCPU-hours."]}}